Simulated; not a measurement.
{"formula": "Tl2Sn3Se6", "space_group": "C2/m", "property": "orbital make-up of the electronic states", "method": {"name": "r²SCAN+rVV10, with Löwdin's projections of the states", "program": "our DFT code", "known_error": "In our tests on 61 crystals, our DFT code and VASP agreed within 0.05 eV on a centre and 1 point on a share nine times in ten, but another choice of orbitals often changes a share by 10 to 60% of itself, and typically moves a centre by 0.1 eV, or by 0.3 for an early metal's d and 0.7 for a metal's p."}, "notes": ["Our DFT code projects the states on free atoms' orbitals, made orthogonal by Löwdin's method, and our own script averages over energy, so counts and shares are approximate.", "A shell's centre is the mean energy of the middle 80% of its filled states, over all its element's atoms, and its marks are the means around their 10% and 90% points. Its count includes its share of the bonds, so a formally empty shell has one too.", "Energies are from the Fermi level, and states are counted down to −17 eV. A shell may have gaps between its marks, so its centre is a mean and needn't be a level. Weight in a distant band can pull a mark far out, and the centre too.", "Densities of states are of both spins, and are converged to about 5%, except beside narrow peaks and in dips. Those at the Fermi level are averaged over about 0.1 eV, so beside a steep edge they take in its tail.", "The rest of the states lies in shells that aren't named, such as most elements' outer s, or in no orbital, as between the atoms.", "These states are calculated without spin–orbit coupling, which would split Se 4p, Sn 5p and Tl 6p."], "values": {"filled_shells": {"Tl 6s": {"electrons_per_atom": 1.9, "centre_eV": -5.25, "lower_mark_eV": -7.2, "upper_mark_eV": -1.6}, "Tl 6p": {"electrons_per_atom": 1.1, "centre_eV": null, "lower_mark_eV": null, "upper_mark_eV": -0.9}, "Sn 5s": {"electrons_per_atom": 1.5, "centre_eV": -7.25, "lower_mark_eV": -11.7, "upper_mark_eV": -1.2}, "Sn 5p": {"electrons_per_atom": 2.0, "centre_eV": null, "lower_mark_eV": null, "upper_mark_eV": -2.6}, "Se 4p": {"electrons_per_atom": 4.4, "centre_eV": -3.22, "lower_mark_eV": -6.6, "upper_mark_eV": -1.5}}, "states_at_the_fermi_level_per_eV_per_atom": 0.53, "mean_states_per_eV_per_atom_in_ranges_from_the_fermi_level": {"−1.5 to 0 eV": 0.22, "−0.3 to 0 eV": 0.43, "0 to 0.3 eV": 0.55, "0 to 1.5 eV": 0.27}, "shares_at_the_fermi_level_percent": {"Se 4p": 53, "Sn 5s": 28, "Tl 6p": 10, "Tl 6s": 2, "Sn 5p": 2, "the rest": 4}, "states_at_the_fermi_level_per_eV_per_atom_of_its_element": {"Tl 6s": 0.07, "Tl 6p": 0.3, "Sn 5s": 0.55, "Sn 5p": 0.033, "Se 4p": 0.52}}, "structure": {"cell": {"a": 6.808, "b": 11.975, "c": 8.038, "beta": 107.55}, "sites": [["Tl", "4g", 0, 0.1675, 0], ["Sn", "2c", 0, 0, 0.5], ["Sn", "4h", 0, 0.3314, 0.5], ["Se", "4i", 0.2592, 0, 0.2903], ["Se", "8j", 0.2406, 0.1609, 0.7102]], "relaxed_in": "r²SCAN+rVV10", "starting_structure": "a calculated one from the Alexandria database"}, "ground_state": {"method": "r²SCAN+rVV10", "program": "our DFT code", "energy_above_hull_meV_per_atom": 43, "magnetic_order": "none"}, "notes_on_the_results": {"notes": ["Part of Tl 6p lies far down, among the s bands, which pull its lower mark down to −13.8 eV, and can pull its centre too, which comes out at −5.08 eV, so neither is given as a value.", "Part of Sn 5p lies far down, among the s bands, which pull its lower mark down to −13.8 eV, and can pull its centre too, which comes out at −5.57 eV, so neither is given as a value.", "Within 1.5 eV of the Fermi level the density of states, per eV and atom and averaged over about 0.1 eV, is highest (0.56) at +0.10 eV. It stays above half of that from −0.28 to +0.68 eV. Within 1.5 eV of the Fermi level it is lowest (0.009) at +1.00 eV."]}, "run_times": {"this_property": ["Our DFT code, r²SCAN+rVV10 single point with density of states (11 atoms, 180 k-points, 1,296-point k-mesh for the density of states): 1.7 min on 16 vCPUs (Intel Xeon)."]}}